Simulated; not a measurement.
{"material": "amorphous SiO₂/largely crystalline HfO₂ with an oxide layer of 50% Ba and 50% La", "family": "dipole layers between amorphous silica and largely crystalline hafnia", "design": {"dopant": "Ba", "codopant": "La", "share": 50}, "added_cations_1e14_per_cm2": {"Ba": 3.63, "La": 3.63}, "method": "Learned potentials made this structure. NEP89 quenched the two films, and PET-MAD relaxed them, and then, with every mass set to 25 u, melted the middle of the stack at 5000 K, held it at 3200 K for 4.5 ps, cooled it to 1400 K in 9 ps and then to 100 K, and relaxed it. r²SCAN at 500 eV (PAW, Γ point, dipole correction) then relaxed it for up to 12 steps, towards 0.12 eV/Å. Atoms tagged 0 stayed where the potentials put them, and those tagged 2 moved as one body. The undoped stacks' and crystalline oxides' values were calculated beforehand in the DFT code, with the same PAW files. A threshold shift is the vacuum step of a blank, which is the same stack with a layer of HfO₂, less this stack's.", "check_against_measurements": "This method missed its check: for six elements, differences between mean shifts were 0.32 V off, where 0.25 was allowed and predicting no change gives 0.44. That supports a large change's direction, and not its size. The other quantities are unchecked. No measured shift was compared for Ba.", "limits": "There is no silicon channel, gate metal or fixed charge, and the layer was put at the interface by hand. The potentials have no explicit long-range electrostatics. PET-MAD's energies favour large dipoles more than r²SCAN's do, so it probably exaggerates differences between layers. The slab's free faces can set its gap. The melt's height is fixed by an assumed volume for each oxide, which the added thickness mostly repeats.", "note": "This is one small glass. Its step scatters from glass to glass by 0.6 to 1.2 V, depending on the layer, so only the mean of many is a prediction. A state's shares are as the DFT code divides it among the atoms, and another division would give other shares.", "zero_of_the_shifts": "The blank only adds HfO₂ to HfO₂, which should shift nothing, yet its vacuum step lies 0.26 ± 0.05 V from that of the stack with no layer, for an unknown cause. So the zero of these shifts is unsure by about that much, and those from the blank were mostly more negative than the measured ones.", "threshold_shift_of_all_cells_V": {"mean": -1.017, "standard_error": 0.071, "cells": 128, "mean_from_the_stack_with_no_layer": -0.752}, "r2SCAN": {"vacuum_step_hafnia_less_silica_eV": -1.08, "slab_gap_eV": 3.458, "highest_filled_state_shares": {"Si": 0.02, "O": 0.94, "Hf": 0.0, "Ba": 0.02, "La": 0.02}, "lowest_empty_state_shares": {"Si": 0.0, "O": 0.39, "Hf": 0.6, "Ba": 0.0, "La": 0.0}, "threshold_shift_V": -1.062, "largest_force_left_eV_per_angstrom": 0.097, "dopants": {"Ba": {"effective_coordination_number": 5.57, "oxygen_bond_angstrom": 2.739, "share_of_its_oxygens_on_Si": 0.85, "share_of_its_oxygens_on_Hf": 0.3}, "La": {"effective_coordination_number": 5.57, "oxygen_bond_angstrom": 2.445, "share_of_its_oxygens_on_Si": 0.75, "share_of_its_oxygens_on_Hf": 0.31}}, "Si_O_Si_bridges": 37, "oxygens_on_one_Si": 22, "O_O_bonds": 0}, "structure_from_the_learned_potentials": {"cell_angstrom": [10.5, 10.5, 30.0], "elements": "Si Si O O O Si O Si Si O O Si O O Si O O O O O O Si O O Si Si Si Si O O O Si O O O O Si O Si O O O O O Si O O O Si O O Si O Si O O Si O O O Si O Si O O O O O Si O Si O Hf O Hf O O O O O O O O O Hf Hf Hf Hf O O O O O O O Hf Hf Hf O O O O O Hf Hf O O O O Hf O Hf O O O Hf O Hf Hf O Hf O O Hf O O O O Hf Hf Hf O Hf O O O O O Hf O Hf O O O Ba O O O Ba La O O O O La Ba O O Ba O La La", "tags": "110100111011100001001011010000100110001000000011011111000101111100111011111111111121212121222112112221222221222212122122121212212121112121111222111111111111111111", "positions_angstrom": [[8.533, 5.048, 10.461], [5.676, 7.501, 9.783], [6.332, 1.3, 5.464], [3.813, 2.229, 18.686], [5.314, 8.679, 8.671], [4.929, 1.329, 6.317], [2.786, 3.713, 16.965], [4.625, 8.831, 17.94], [9.913, 8.676, 13.423], [9.841, 3.925, 7.191], [3.076, 8.801, 17.277], [5.326, 6.602, 14.643], [1.603, 1.744, 13.811], [1.359, 10.039, 5.71], [8.41, 9.022, 7.658], [3.289, 8.158, 5.891], [5.456, 6.79, 6.687], [8.799, 6.673, 10.266], [3.045, 9.826, 7.903], [9.927, 9.384, 7.229], [4.407, 6.579, 10.278], [8.284, 3.799, 7.652], [6.398, 0.543, 11.295], [4.258, 4.996, 18.976], [10.483, 0.13, 6.356], [9.318, 4.008, 15.084], [7.74, 1.018, 6.238], [6.879, 6.454, 7.382], [4.402, 2.863, 6.398], [0.426, 1.409, 7.226], [9.076, 8.773, 11.885], [3.821, 6.833, 6.67], [3.861, 0.31, 5.627], [5.774, 9.322, 16.966], [0.104, 3.9, 14.057], [8.003, 7.577, 7.053], [0.567, 2.962, 7.617], [3.082, 6.84, 8.148], [0.559, 2.694, 13.035], [7.867, 2.301, 7.225], [8.279, 9.181, 9.25], [9.19, 0.723, 5.484], [6.716, 6.516, 9.001], [3.444, 5.372, 6.043], [4.472, 10.071, 8.677], [1.948, 3.514, 7.043], [6.626, 8.063, 10.97], [4.061, 10.4, 10.19], [2.856, 9.693, 6.273], [1.489, 3.324, 11.793], [4.832, 7.343, 18.572], [3.355, 5.754, 9.318], [6.571, 2.954, 13.391], [7.005, 4.475, 13.212], [8.104, 3.951, 9.244], [0.556, 2.949, 9.235], [3.469, 4.04, 6.993], [8.147, 4.822, 14.324], [7.447, 10.14, 7.02], [7.522, 4.825, 11.7], [4.059, 2.72, 17.106], [4.169, 0.101, 12.766], [0.932, 4.029, 10.433], [10.035, 4.647, 10.892], [3.98, 4.497, 8.498], [5.157, 0.792, 7.851], [2.021, 5.193, 10.048], [9.628, 7.405, 14.393], [4.829, 0.792, 11.408], [7.414, 4.981, 6.957], [8.24, 8.175, 10.608], [4.204, 2.248, 11.338], [7.624, 7.076, 20.214], [1.069, 5.479, 18.492], [7.446, 0.277, 20.723], [5.516, 3.498, 17.064], [7.618, 9.115, 19.6], [5.61, 0.028, 21.112], [8.896, 2.526, 15.62], [2.37, 5.429, 20.643], [5.728, 2.758, 20.923], [7.358, 1.593, 19.253], [2.346, 9.579, 24.528], [4.238, 1.485, 16.084], [2.344, 2.895, 23.002], [2.484, 4.003, 19.115], [5.843, 8.144, 23.008], [9.83, 4.432, 18.284], [4.094, 6.741, 22.522], [0.6, 8.036, 18.8], [9.345, 9.575, 24.532], [7.594, 9.263, 22.715], [2.343, 1.519, 24.475], [7.651, 6.792, 18.193], [2.521, 7.922, 20.624], [4.096, 0.23, 24.1], [2.218, 9.352, 19.155], [0.579, 1.525, 20.341], [2.344, 6.769, 24.477], [0.594, 9.262, 22.712], [0.597, 6.742, 22.521], [6.478, 5.326, 20.111], [0.594, 4.012, 22.709], [5.844, 2.896, 23.002], [7.595, 0.228, 24.101], [2.342, 4.328, 24.529], [7.593, 6.743, 22.522], [9.399, 5.468, 19.991], [4.093, 1.492, 22.518], [7.595, 5.479, 24.101], [0.597, 1.491, 22.517], [9.344, 2.895, 23.002], [9.481, 7.883, 20.83], [5.846, 4.324, 24.531], [5.81, 7.698, 20.97], [4.094, 5.479, 24.103], [7.596, 1.491, 22.518], [6.086, 5.375, 17.922], [0.595, 5.478, 24.1], [9.345, 6.766, 24.475], [9.561, 9.366, 18.986], [4.095, 4.013, 22.714], [2.325, 2.746, 20.8], [9.344, 8.145, 23.006], [9.57, 0.147, 20.558], [4.098, 9.265, 22.711], [9.344, 1.515, 24.471], [9.302, 2.814, 20.882], [2.346, 8.145, 23.005], [4.165, 1.178, 20.452], [0.595, 0.23, 24.098], [3.759, 6.886, 14.74], [4.207, 6.504, 20.403], [0.73, 0.158, 18.627], [5.844, 9.573, 24.536], [5.999, 6.172, 16.088], [9.345, 4.326, 24.529], [2.296, 0.258, 20.611], [7.464, 3.468, 20.219], [7.797, 3.997, 18.265], [0.658, 6.571, 20.304], [5.846, 1.513, 24.469], [7.595, 4.013, 22.712], [5.842, 6.764, 24.477], [1.642, 0.145, 11.52], [5.693, 5.413, 13.554], [4.22, 9.945, 19.089], [6.637, 0.243, 14.936], [3.898, 3.165, 13.541], [7.83, 8.246, 15.849], [9.225, 9.901, 14.263], [8.898, 9.927, 17.214], [0.978, 8.92, 13.184], [6.097, 7.992, 14.29], [4.539, 9.77, 14.814], [1.485, 6.618, 15.732], [0.535, 2.904, 18.766], [9.853, 4.917, 16.333], [0.416, 0.741, 15.906], [9.885, 1.848, 12.368], [6.982, 1.441, 16.781], [7.801, 0.93, 12.984]]}, "structure_after_r2SCAN": {"cell_angstrom": [10.5, 10.5, 30.0], "elements": "Si Si O O O Si O Si Si O O Si O O Si O O O O O O Si O O Si Si Si Si O O O Si O O O O Si O Si O O O O O Si O O O Si O O Si O Si O O Si O O O Si O Si O O O O O Si O Si O Hf O Hf O O O O O O O O O Hf Hf Hf Hf O O O O O O O Hf Hf Hf O O O O O Hf Hf O O O O Hf O Hf O O O Hf O Hf Hf O Hf O O Hf O O O O Hf Hf Hf O Hf O O O O O Hf O Hf O O O Ba O O O Ba La O O O O La Ba O O Ba O La La", "tags": "110100111011100001001011010000100110001000000011011111000101111100111011111111111121212121222112112221222221222212122122121212212121112121111222111111111111111111", "positions_angstrom": [[8.523, 5.075, 10.415], [5.678, 7.501, 9.785], [6.332, 1.3, 5.464], [3.544, 2.258, 18.372], [5.314, 8.679, 8.671], [4.929, 1.329, 6.317], [2.53, 3.736, 16.637], [4.351, 8.87, 17.643], [9.871, 8.752, 13.351], [9.841, 3.925, 7.191], [2.813, 8.852, 16.957], [5.059, 6.619, 14.335], [1.45, 1.77, 13.729], [1.359, 10.039, 5.71], [8.41, 9.022, 7.658], [3.289, 8.158, 5.891], [5.456, 6.79, 6.687], [8.818, 6.688, 10.194], [3.045, 9.826, 7.903], [9.927, 9.384, 7.229], [4.409, 6.581, 10.278], [8.284, 3.799, 7.652], [6.28, 0.718, 11.052], [3.982, 5.017, 18.632], [10.483, 0.13, 6.356], [9.106, 4.02, 14.893], [7.74, 1.018, 6.238], [6.879, 6.454, 7.382], [4.402, 2.863, 6.398], [0.426, 1.409, 7.226], [9.12, 8.792, 11.79], [3.821, 6.833, 6.67], [3.861, 0.31, 5.627], [5.507, 9.35, 16.675], [-0.108, 3.933, 13.873], [8.003, 7.577, 7.053], [0.567, 2.962, 7.617], [3.082, 6.84, 8.148], [0.424, 2.705, 12.927], [7.867, 2.301, 7.225], [8.279, 9.181, 9.25], [9.19, 0.723, 5.484], [6.716, 6.516, 9.001], [3.444, 5.372, 6.043], [4.472, 10.071, 8.677], [1.948, 3.514, 7.043], [6.641, 8.063, 10.964], [3.977, 10.426, 10.152], [2.856, 9.693, 6.273], [1.433, 3.341, 11.759], [4.53, 7.377, 18.266], [3.361, 5.754, 9.318], [6.419, 2.97, 13.197], [6.833, 4.498, 13.04], [8.104, 3.951, 9.244], [0.556, 2.949, 9.235], [3.469, 4.04, 6.993], [7.927, 4.87, 14.185], [7.447, 10.14, 7.02], [7.452, 4.89, 11.59], [3.802, 2.74, 16.8], [4.068, 0.438, 12.632], [0.915, 4.057, 10.403], [10.022, 4.682, 10.857], [3.98, 4.497, 8.498], [5.157, 0.792, 7.851], [2.005, 5.22, 10.028], [9.561, 7.465, 14.28], [4.72, 1.006, 11.214], [7.414, 4.981, 6.957], [8.246, 8.166, 10.572], [4.077, 2.438, 11.017], [7.352, 7.102, 19.89], [0.788, 5.473, 18.227], [7.151, 0.28, 20.412], [5.25, 3.53, 16.736], [7.336, 9.134, 19.302], [5.322, 0.063, 20.84], [8.682, 2.526, 15.377], [2.116, 5.448, 20.338], [5.401, 2.806, 20.605], [7.016, 1.61, 18.961], [2.055, 9.617, 24.199], [4.004, 1.488, 15.803], [2.053, 2.933, 22.674], [2.222, 4.024, 18.806], [5.552, 8.182, 22.679], [9.55, 4.415, 18.068], [3.803, 6.779, 22.193], [0.341, 8.051, 18.474], [9.055, 9.614, 24.204], [7.303, 9.301, 22.386], [2.052, 1.557, 24.146], [7.371, 6.816, 17.886], [2.223, 7.948, 20.329], [3.805, 0.268, 23.771], [1.955, 9.362, 18.86], [0.319, 1.532, 20.019], [2.054, 6.808, 24.149], [0.304, 9.301, 22.383], [0.306, 6.78, 22.192], [6.157, 5.37, 19.804], [0.303, 4.051, 22.381], [5.553, 2.934, 22.674], [7.304, 0.267, 23.772], [2.051, 4.366, 24.2], [7.302, 6.781, 22.193], [9.109, 5.537, 19.712], [3.802, 1.53, 22.19], [7.304, 5.517, 23.772], [0.306, 1.529, 22.188], [9.054, 2.933, 22.673], [9.214, 7.94, 20.506], [5.555, 4.362, 24.203], [5.527, 7.735, 20.647], [3.803, 5.517, 23.774], [7.305, 1.529, 22.189], [5.814, 5.396, 17.592], [0.304, 5.517, 23.771], [9.054, 6.804, 24.146], [9.297, 9.386, 18.706], [3.804, 4.051, 22.385], [2.052, 2.769, 20.486], [9.054, 8.183, 22.678], [9.276, 0.2, 20.247], [3.807, 9.304, 22.382], [9.054, 1.553, 24.142], [9.006, 2.878, 20.528], [2.055, 8.184, 22.676], [3.889, 1.202, 20.139], [0.304, 0.268, 23.77], [3.486, 6.842, 14.393], [3.972, 6.498, 20.085], [0.467, 0.163, 18.345], [5.553, 9.611, 24.208], [5.714, 6.216, 15.789], [9.054, 4.364, 24.201], [2.025, 0.275, 20.307], [7.142, 3.489, 19.909], [7.511, 4.022, 17.977], [0.403, 6.6, 19.992], [5.555, 1.551, 24.141], [7.304, 4.051, 22.384], [5.551, 6.802, 24.148], [1.533, 0.218, 11.373], [5.496, 5.418, 13.285], [3.954, 9.981, 18.791], [6.463, 0.193, 14.678], [3.734, 3.2, 13.354], [7.564, 8.329, 15.543], [9.054, 9.943, 14.11], [8.6, 9.981, 16.968], [0.931, 9.101, 13.205], [5.81, 8.017, 13.976], [4.275, 9.801, 14.544], [1.288, 6.548, 15.576], [0.289, 2.888, 18.448], [9.626, 4.91, 16.146], [0.224, 0.742, 15.718], [9.796, 1.851, 12.195], [6.742, 1.458, 16.49], [7.669, 0.966, 12.779]]}, "run_times": ["melt and quench of 2 cells with the learned potential PET-MAD, 64 runs (162 atoms): 1,986 to 5,332 s each on 4 vCPUs (AMD EPYC, Intel Xeon).", "r²SCAN relaxation, 128 runs (162 atoms): 138 to 1,000 s each on 16 vCPUs (AMD EPYC, Intel Xeon).", "HSE06 single point, 4 runs (162 atoms): 457 to 751 s each on 16 vCPUs (AMD EPYC)."]}